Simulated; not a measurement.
{"formula": "AuSn4", "space_group": "Ccce", "property": "the formation energy and the cohesive energy", "method": {"name": "the RPA on formation and cohesion, starting from the crystal as relaxed in r²SCAN", "program": "VASP 6.6.1", "as_run": ["VASP calculated the energy by the RPA, with exact exchange, on r²SCAN's orbitals, for the structure that r²SCAN relaxed, and moved no atom."], "by_quantity": ["formation energy: RPA; from white Sn", "cohesive energy: RPA"], "in_general": "Exact exchange plus correlation in the random-phase approximation (RPA), on r²SCAN's orbitals, for the relaxed crystal, its elements and most free atoms, without vibrations. It takes metals and magnets. In our tests it missed 41 measured formation enthalpies by 0.05 eV per atom on average, and r²SCAN by 0.07. Twelve light insulators' cohesive energies were 0.1 to 0.4 eV per atom below the measurements in Goldzak et al. (2022). VASP gives the exchange and correlation energies. In a second check, our DFT code repeats them for the crystal and most elements, but no free atom. Our own scripts combine and extrapolate runs with several cutoffs, k-meshes, boxes and frozen cores.", "caveats": ["The error is judged from the changes with the k-mesh and from tests against a second program. The cohesive energy's error also has an allowance for the free atoms, which is largest, and partly a guess, for an open d shell. Both errors leave out the RPA's own error.", "The RPA's orbitals, r²SCAN's and not PBEsol's, were chosen here partly because they matched measured energies and volumes slightly better, in tests that may have included this crystal."]}, "notes": ["VASP calculated the energy by the RPA, with exact exchange, on r²SCAN's orbitals, for the structure that r²SCAN relaxed, and moved no atom.", "The exact exchange has a correction for the frozen outer core of Sn, from separate runs with and without those shells in the valence.", "The error is judged from the changes with the k-mesh and from tests against a second program. The cohesive energy's error also has an allowance for the free atoms, which is largest, and partly a guess, for an open d shell. Both errors leave out the RPA's own error. Between two forms of one formula the elements cancel, which usually leaves an error of 0.01 to 0.025 eV per atom. The calculations went as far as 45 k-points for AuSn₄, with reduced cutoffs on the finest mesh."], "structure": {"origin_choice": 2, "cell": {"a": 6.577, "b": 11.854, "c": 6.538}, "sites": [["Au", "4a", 0, 0.25, 0.25], ["Sn", "16i", 0.1647, 0.1194, 0.5852]], "relaxed_in": "r²SCAN", "starting_structure": "a calculated one from the Materials Project"}, "values": {"formation_energy_by_the_RPA_in_eV_per_atom": "-0.07 (from white Sn)", "cohesive_energy_by_the_RPA_in_eV_per_atom": 3.35}, "notes_on_the_results": {"notes": ["Formation energy by the RPA: −0.07 ± 0.03 eV per atom, from fcc Au (space group Fm-3m) and white Sn (space group I4_1/amd), whose energies were found beforehand. Solid Au and Sn are as r²SCAN+rVV10 relaxed them.", "r²SCAN itself gives a formation energy of 0.027 eV per atom, from grey Sn (space group Fd-3m). From the RPA's forms of the elements it would give about −0.07.", "Cohesive energy by the RPA: 3.35 ± 0.08 eV per atom, from free atoms, without zero-point motion. For comparison, it gives 3.29 for fcc Au and 3.28 for white Sn, in eV per atom.", "r²SCAN itself gives a cohesive energy of 3.27 eV per atom. On the same structure as the RPA, exact exchange alone gives 0.9 eV per atom. All of these leave out spin–orbit coupling, which lowers a free atom of Sn, whose shell is open. That alone would make a measured cohesive energy lower, by up to about 0.24 eV per atom."], "on_the_method": {"uncertainty_of_the_calculation": {"formation energy": "0.03 eV per atom", "cohesive energy": "0.08 eV per atom"}}}, "run_times": {"this_calculation": ["Choice of k-meshes: 1 s on 4 vCPUs (AMD EPYC).", "VASP, r²SCAN ground state (10 atoms, 12×12×12 k-mesh): 22 min on 16 vCPUs (Intel Xeon).", "VASP, RPA@r²SCAN total energy with its ground state (10 atoms, 2×2×2 k-mesh, 400 eV cutoff, all bands, 267 eV response cutoff): 3.7 h on 32 vCPUs (Intel Xeon).", "VASP, EXX@r²SCAN energy with its ground state, 2 runs (10 atoms, 2×2×2 k-mesh): 2.8 to 3.2 min each on 16 vCPUs (AMD EPYC).", "VASP, RPA@r²SCAN total energy at reduced cutoffs with its ground state (10 atoms, 2×2×2 k-mesh, 320 eV cutoff, bands to 161 eV, 110 eV response cutoff): 12 min on 16 vCPUs (Intel Xeon).", "VASP, RPA@r²SCAN total energy at reduced cutoffs with its ground state, 2 runs (10 atoms, 320 eV cutoff, bands to 161 eV, 110 eV response cutoff): 18 min (18 k-points) and 45 min (45 k-points) on 32 vCPUs.", "Together these used 163 vCPU-hours."]}}